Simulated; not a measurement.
{"formula": "Li2LaBiSe4", "space_group": "P2/m", "property": "refractive index and optical absorption", "method": {"name": "r²SCAN+rVV10 by independent particles, moved to HSE06's gap, without excitons, local fields, phonons or spin–orbit coupling", "program": "dft", "known_error": "In our tests on 54 crystals with direct gaps over 1.2 eV, it missed the refractive index measured below the gap by 3% on average, while Abbe numbers were about a quarter too high, and absorption near the edge was often only half the measured."}, "notes": ["If p, d or f levels of Bi form a band edge, spin–orbit coupling mixes them, which can brighten a weak or forbidden transition, though not one that parity forbids, and can shrink the spread between polarisations. r²SCAN+rVV10 misplaces the f levels of La, so the transitions from or to them are unreliable.", "The onsets share the error of HSE06's gap. In our tests on 56 compounds of Tl, Pb or Bi, HSE06 without spin–orbit coupling missed the measured gap by 0.5 eV on average, and was usually too wide.", "The remaining notes are on the crystal's structure and ground state.", "Without spin–orbit coupling, the gap in r²SCAN+rVV10 of a compound of Pb, Bi or Po can be far wider than the real one, as it is in PbTe and Bi₂Te₃.", "With spin–orbit coupling a gap in r²SCAN+rVV10 is usually too narrow, so it needn't be nearer the real one than the gap without."], "caution": "Some of these results are doubtful; see the notes after them.", "values": {"refractive_index_at_long_wavelengths": 2.9, "electronic_permittivity": 8.42, "refractive_index_at_589_nm": 3.28, "refractive_index_at_589_nm_by_polarisation": {"along a": 3.21, "perpendicular to the ab plane": 3.27, "along b": 3.37}, "birefringence_at_long_wavelengths": 0.107, "birefringence_at_589_nm": 0.154, "abbe_number": null, "onset_of_direct_absorption_at_1_per_μm_eV": 2.61, "onset_above_band_gap_eV": 0.66, "onset_of_direct_absorption_at_10_per_μm_eV": 3.04, "direct_absorption_at_589_nm_per_μm": 0, "efficiency_of_an_ideal_solar_cell_0.5_μm_thick_by_direct_absorption_percent": 7.4}, "structure": {"cell": {"a": 6.948, "b": 4.193, "c": 7.239, "beta": 110.27}, "sites": [["Li", "1a", 0, 0, 0], ["Li", "1f", 0, 0.5, 0.5], ["La", "1e", 0.5, 0.5, 0], ["Bi", "1g", 0.5, 0, 0.5], ["Se", "2m", 0.2358, 0, 0.7405], ["Se", "2n", 0.2353, 0.5, 0.2514]], "relaxed_in": "r²SCAN+rVV10", "starting_structure": "a calculated one from the Alexandria database"}, "ground_state": {"method": "r²SCAN+rVV10", "program": "dft", "energy_above_hull_meV_per_atom": 25, "magnetic_order": "none"}, "notes_on_the_results": {"notes": ["Every transition is moved up by 0.32 eV, which makes the least direct gap 2.57 eV, as in HSE06. The band gap in HSE06 is 1.95 eV, and without phonons nothing is absorbed between the two.", "The transition across r²SCAN+rVV10's least direct gap, at Γ, is forbidden or nearly so: its Kane energy 2|p|²/m is under 0.01 eV. The first transition at that point whose mean Kane energy is 1 eV or more lies 0.38 eV higher.", "Some polarisation reaches 1 per μm at 2.57 eV, and at 2.73 eV all of them do, a spread of 0.15 eV. The first polarisation lies at 15° from a and the last along b, 90° apart.", "Up to 10 eV, the mean ε₂, smoothed by 0.1 eV, has peaks of 19 at 3.6 eV and 8.3 at 6.4 eV.", "The mean index rises by 0.4592 from 656 to 486 nm, for an Abbe number of 5.0, which doesn't count, since the crystal absorbs at or near those wavelengths.", "Sunlight (AM1.5G) offers 15.7 mA/cm² above the band gap of 1.95 eV, of which a film 500 nm thick on a mirror, with no reflection at its front, absorbs 5.0 by direct transitions. With only the radiative loss of a perfect absorber with that gap, a film's efficiency would be 7.4%. With so indirect a gap a real film also absorbs with a phonon's help, as silicon does, and could be far more efficient.", "Spin–orbit coupling, which is left out, narrows the least direct gap by 0.58 eV, and may move the onsets by as much. The absorption at 589 nm could then be much stronger. A solar cell's efficiency could be far from this one."]}, "run_times": {"this_property": ["HSE06 single point with band energies (8 atoms, 48 k-points, bands at 5 k-points): 12 s on 16 vCPUs (AMD EPYC).", "r²SCAN+rVV10 single point with independent-particle optics (8 atoms, 96 k-points, 48-point k-mesh for the optics, 97 bands, k·p interpolation between the k-points): 34 s on 4 vCPUs (AMD EPYC).", "r²SCAN+rVV10 single point with independent-particle optics (8 atoms, 96 k-points, 1 k-point for the optics, 27 empty bands): 15 s on 4 vCPUs (AMD EPYC).", "Together these used 6.5 vCPU-minutes."]}}